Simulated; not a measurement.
{"formula": "Cu2TiTe3", "space_group": "C2/m", "property": "doping limits", "method": {"name": "r²SCAN supercells of the charged native defects, at one k-point, corrected for their size, and set against HSE06's band edges", "program": "VASP 6.6.1, with our DFT code for the band edges and the permittivity, and pydefect 0.10.1 for the correction", "known_error": "Where two crystals' limits differed by 0.75 eV or more, the one with the lower value had reached the higher measured carrier density in 26 of 26 p-type pairs, mostly against three oxides, and 36 of 47 n-type ones, and in wide gaps the limits can be too hopeful by 0.7 eV or more."}, "notes": ["A limit is the Fermi level at which the first of these native defects costs nothing, and says nothing of whether a dopant dissolves or is shallow.", "The remaining notes are on the crystal's structure and ground state.", "r²SCAN puts Cu's and Ag's filled d levels too high, so such a compound's gap is typically 0.6 to 1.1 eV too narrow, and can close."], "values": {"host_band_gap_eV": 0.4, "p_type_limit_above_valence_band_eV": -0.63, "n_type_limit_below_conduction_band_eV": -0.02, "growth_for_these_limits": "the best for each doping"}, "structure": {"cell": {"a": 19.987, "b": 4.003, "c": 7.179, "beta": 97.69}, "sites": [["Cu", "4i", 0.0456, 0, 0.1521], ["Cu", "4i", 0.2852, 0, 0.575], ["Ti", "4i", 0.3537, 0, 0.9393], ["Te", "4i", 0.0859, 0, 0.8317], ["Te", "4i", 0.2481, 0, 0.2117], ["Te", "4i", 0.4158, 0, 0.6369]], "relaxed_in": "r²SCAN", "starting_structure": "a measured one from the Crystallography Open Database"}, "ground_state": {"method": "r²SCAN", "program": "our DFT code", "energy_above_hull_meV_per_atom": 0, "magnetic_order": "none"}, "notes_on_the_results": {"notes": ["The limits are from vacancies of Cu, Ti and Te; interstitial Cu, Ti and Te; the antisites Te on Cu, Te on Ti, Cu on Te, Ti on Te, Ti on Cu and Cu on Ti. Net charges are in brackets, with any spin. With its electrons paired, each is taken at its usual charges, or, if it has none, at growing charges of both signs, up to one that is too great for it, and beyond 4 only as far as its ions' full charges lead. Unpaired electrons are tried where one of those states has a level for them. A listed state needn't be the defect's stable one anywhere in the gap, and at a high charge may include carriers that the host traps beside it. The supercell has 48 atoms, and its images lie 10.8 Å apart. There, at one mean-value k-point, away from Γ, VASP relaxed 109 defect structures with PBEsol, and then, with r²SCAN, each defect's best at each charge that it held. A relaxation stops, often at its first step in the second functional, once it is predicted to gain under 4 meV more in the first or 8 meV in the second, and that gain is counted. One that runs out of steps may have up to 50 meV left. The size correction (after Kumagai and Oba) uses a static permittivity of 14 to 35 by axis, from our DFT code's perturbation theory with r²SCAN. That functional gives this crystal next to no gap, so the permittivity is a rough one, from a coarse k-mesh that avoids the points of high symmetry.", "Aligned by the mean electrostatic potential, HSE06's valence-band top lies 0.25 eV below r²SCAN's, and its conduction-band bottom 0.11 eV above r²SCAN's, whose gap is 0.04 eV with the supercell's settings. Since its bands meet or nearly do, r²SCAN's edges needn't be the same states as HSE06's, so whatever rests on them is rough. Spin–orbit coupling is left out, and may narrow that gap by up to a few tenths of an eV. The chemical potentials are bounded by the crystal's competing phases, calculated in our DFT code with r²SCAN at 0 K. Any lower form of its own formula is ignored.", "p-type limit: −0.63 eV, counted from the valence-band top into the gap, and so inside the band. Only with the Fermi level there would interstitial Cu (+) cost nothing. This is in the growth that favours p-type doping most, with chemical potentials, counted from the elements at 0 K, of −0.23 eV for Cu, −2.48 eV for Ti and 0.00 eV for Te, in equilibrium with elemental Te and solid TiTe₂ from the Materials Project.", "In that growth, with the Fermi level at the valence-band top, the formation energies, in the order in which the donors would pin it, are 0.63 eV for interstitial Cu (+), 1.97 eV for Ti on Cu (3+), 2.96 eV for interstitial Ti (4+), 2.61 eV for interstitial Ti (3+, spin 1/2), 2.35 eV for the Te vacancy (2+), 6.26 eV for Ti on Te (4+), 5.77 eV for Ti on Te (3+, spin 1/2), 2.33 eV for the Te vacancy (+, spin 1/2), 5.12 eV for Ti on Te (2+, spin 1), 3.10 eV for Cu on Te (+) and 5.22 eV for Ti on Te (+, spin 1/2). Where a defect costs more at a greater charge, by these energies it never takes that charge with the Fermi level in the gap. Interstitial Cu (+) has 2 Cu at 2.67 Å and 6 Te at 2.74 to 3.00 Å.", "n-type limit: −0.02 eV, counted from the conduction-band bottom into the gap, and so inside the band. Only with the Fermi level there would the Cu vacancy (−) cost nothing. By HSE06's edges that is too near the edge to tell whether n-type doping is hindered. This is in the growth that favours n-type doping most, with chemical potentials, counted from the elements at 0 K, of 0.00 eV for Cu, −2.28 eV for Ti and −0.22 eV for Te, in equilibrium with elemental Cu and solid Cu₄TiTe₄ (structure by analogy).", "In that growth, with the Fermi level at the conduction-band bottom, the formation energies, in the order in which the acceptors would pin it, are 0.02 eV for the Cu vacancy (−), 0.55 eV for Cu on Ti (3−), 0.91 eV for the Ti vacancy (3−, spin 1/2), 0.67 eV for Cu on Ti (2−, spin 1/2), 0.72 eV for the Ti vacancy (2−), 1.56 eV for the Ti vacancy (4−), 2.53 eV for Cu on Te (2−, spin 1/2), 5.48 eV for Ti on Te (3−, spin 1/2), 2.45 eV for Cu on Te (−), 4.99 eV for Ti on Te (2−, spin 2), 2.82 eV for the Te vacancy (−, spin 1/2) and 4.91 eV for Ti on Te (−, spin 3/2). Where a defect costs more at a greater charge, by these energies it never takes that charge with the Fermi level in the gap. Around the Cu vacancy (−), its 4 nearest Te (at first 2.59 to 2.66 Å away) move about 0.05 Å inwards, its 2 nearest Cu (at first 2.60 Å away) move by under 0.05 Å on average, and its nearest Ti (at first 2.79 Å away) moves by under 0.05 Å on average.", "Te on Cu (3+), Te on Cu (+), Te on Cu (2+), Te on Ti (2+), Te on Ti (+), Cu on Te (3+), Cu on Te (2+), Ti on Te (6+), Ti on Te (5+) and Ti on Cu (2+) are left out, since each doesn't hold that charge here, and takes electrons from the valence band or from distant atoms. The Te vacancy (2−), interstitial Te (2−), interstitial Te (−), Te on Ti (2−), Te on Ti (−), Cu on Te (3−) and Ti on Te (4−) are left out, since each doesn't hold that charge here, and gives electrons to the conduction band or to distant atoms. Whether a defect holds a charge was tested only in PBEsol or r²SCAN, so a state that is left out might be held with the Fermi level between r²SCAN's band edge and HSE06's. Both limits lie beyond r²SCAN's own band edges, so such a state could pin the Fermi level sooner. A hole or an electron in a wide orbital that is made of a band's own states is taken to move with that band's edge from r²SCAN to HSE06. The formation energies above include that change, which is 0.50 eV for Ti on Te (4+), 0.50 eV for Ti on Te (3+, spin 1/2), 0.22 eV for the Ti vacancy (4−) and 0.25 eV for Cu on Ti (2−, spin 1/2).", "The remaining notes are on the crystal's structure and ground state.", "Spin–orbit coupling takes the ground state's density of states at the Fermi level from 0.03 to 0.06 per eV per atom."]}, "run_times": {"this_property": ["Our DFT code, r²SCAN single point (12 atoms, 36 k-points): 7 s on 4 vCPUs (Intel Xeon 6975P-C).", "Our DFT code, HSE06 single point with band energies, 4 runs (12 atoms, 64 k-points): from 3.5 min (bands at 11 k-points) to 7.4 min (bands at 9 k-points) on 16 vCPUs, summing to 22 min.", "Our DFT code, HSE06 single point (12 atoms, 64 k-points): 2.6 min on 16 vCPUs (AMD EPYC).", "Our DFT code, r²SCAN single point with band energies (12 atoms, 80 k-points, bands at 4 k-points): 19 s on 4 vCPUs (AMD EPYC).", "Our DFT code, r²SCAN DFPT permittivity and Born charges with their ground state (12 atoms, 36 k-points): 3.2 min on 16 vCPUs (AMD EPYC).", "Our DFT code, r²SCAN DFPT Γ-point phonons with their ground state (12 atoms, 36 k-points): 15 min on 16 vCPUs (AMD EPYC).", "pydefect, finite-size charge corrections, 138 runs: 2 to 3 s each on 4 vCPUs, summing to 4.8 min.", "Its runs, timed or not, include those on the perfect crystal, and any on an element, but not those behind its hull of competing phases."]}}